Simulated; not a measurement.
{"formula": "ScTi2ZnN", "space_group": "P4/mmm", "property": "optical response and colour of a metal", "method": {"name": "r²SCAN", "program": "dft", "known_error": "In our tests on 21 metals, its reflectance near 633 nm missed the measured one by 4 percentage points in the median, but by 19 to 28 in copper, TiN and AuAl₂, and in an earlier test by 38 in VN."}, "notes": ["The spectrum is that of independent particles, without local fields or spin–orbit coupling. The free electrons' damping isn't calculated, but taken as 0.1 eV. The transitions between bands are smeared by 0.1 eV, and their lifetimes, which would smooth peaks and dips, are left out.", "A reflectance is a flat surface's at normal incidence, and the colour is that of its mirror reflection in daylight. They and ε are means over polarisations. The film is free-standing and has that mean ε, and the sunlight is AM1.5G. The sphere is far smaller than the wavelength, and a value for a range is a mean over photon energy. The dip is the lowest clear local minimum from 390 to 750 nm, and its place is only rough.", "These are the figures of the magnetic order that is given, and can change much with that order. The plasma energy and colour can be far off if the moments are false.", "The lowest plasmon is taken as the first energy at which ε₁ rises through zero with an ε₂ under 2, or under 5 if that zero is sharp. The strongest peak of energy loss can lie far higher. Over 8 eV ε₁ often grazes zero, so the plasmon can be many eV wide, and another zero could have counted. Its energy hasn't been tested against measurement."], "caution": "The crystal's structure or ground state is in some doubt; see the notes after the results.", "structure": {"cell": {"a": 4.11, "c": 4.338}, "sites": [["Sc", "1a", 0, 0, 0], ["Ti", "2e", 0, 0.5, 0.5], ["Zn", "1c", 0.5, 0.5, 0], ["N", "1b", 0, 0, 0.5]], "relaxed_in": "r²SCAN", "starting_structure": "a calculated one from the Alexandria database"}, "values": {"unscreened_plasma_energy_of_free_electrons_eV": 3.01, "least_unscreened_plasma_energy_over_polarisations_eV": 2.42, "polarisation_of_plasmon_and_onset": "across c", "lowest_plasmon_eV": 14.83, "interband_onset_eV": null, "reflectance_percent": {"450 nm": 51, "550 nm": 50, "633 nm": 48, "650 nm": 48}, "permittivity_at_633_nm": {"ε1": 6.2, "ε2": 19}, "dip_in_reflectance": {"wavelength_nm": 630, "reflectance_percent": 48}, "interband_ε2": {"0.5 eV": 17, "0.75 eV": 11, "1 eV": 19, "1.25 eV": 27, "1.5 eV": 25, "2 eV": 19, "3 eV": 14, "5 eV": 7.7}, "colour_CIELAB": {"L*": 76, "a*": -2, "b*": -1, "C*": 2}, "sunlight_absorbed_by_an_opaque_piece_percent": 49, "daylight_through_a_10_nm_film_percent": 22, "width_of_hyperbolic_range_eV": 0.0, "absorption_of_a_small_sphere_in_water_um2_per_um3": {"400 to 700 nm": 14, "700 to 1350 nm": 4.5}, "mean_interband_ε2_from_800_to_2500_nm": 20}, "ground_state": {"method": "r²SCAN", "program": "dft", "energy_above_hull_meV_per_atom": 45, "magnetic_order": "antiferromagnetic"}, "notes_on_the_results": {"notes": ["The free electrons' plasma energy is 3.01 eV (3.3 across c and 2.4 along c). The plasmon is given for light polarised across c, where the crystal conducts best. That polarisation's ε₁ first rises through zero at 0.61 eV, but with an ε₂ of 16 that is too damped to count as a plasmon. The lowest zero that is sharp, or has little loss, is the plasmon at 14.83 eV.", "Up to 8 eV, the mean ε₂ of the transitions between bands has local peaks of 28 at 1.3 eV and 9.4 at 5.9 eV. For light polarised across c, the ε₂ of the transitions between bands is already over 1 at 0.3 eV, the lowest energy that is looked at, so no onset is given. A clear window, in which it stays under 1 just above the plasmon, is looked for only where the plasmon lies under 5 eV.", "At 633 nm, depending on the polarisation, it reflects 45% across c and 55% along c, a contrast of 10 points.", "Between 0.5 and 5 eV, a small sphere of it in water absorbs with its most prominent peak at 4.20 eV, where its cross-section for each volume is 62 μm² per μm³ and ε is −0.71 + 5.4i for the polarisation that absorbs most. The sphere's plasmon needs ε₁ near −3.5 and a small ε₂.", "From 4.51 eV to 5.02 eV, ε₁ is negative for one polarisation and positive for another, and that is the widest of several such stretches. But to count as hyperbolic it has to be larger in size than ε₂ in both, and no such range is 0.05 eV wide. Within that stretch it comes nearest at 4.80 eV, where ε is 3.3 + 8.4i across c and −2.0 + 6.5i along c.", "The remaining notes are on the crystal's structure and ground state.", "Only some starts reach its moments, and DFT often gives such a metal moments that the real one lacks, so this one's may not be real."]}, "run_times": {"this_property": ["r²SCAN single point with independent-particle optics (10 atoms, 576 k-points, 130 bands, k·p interpolation between the k-points, spin-polarised): 3.4 min on 4 vCPUs (AMD EPYC)."]}}